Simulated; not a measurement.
{"formula": "TaFe2", "space_group": "P6_3/mmc", "property": "relaxed structure and ground state", "method": {"name": "HSEsol", "program": "dft", "in_general": "The crystal is relaxed with density functional theory in a plane-wave PAW code, using HSEsol, a hybrid of PBEsol with a quarter of exact exchange at short range, with spin. DFT starts from a learned potential's guess (PET-MAD or PET-OMat) where that lies near the starting structure, and from the starting structure too where the guess goes far. A few collinear magnetic orders are tried wherever a moment survives, and the relaxation keeps the starting symmetry unless such an order lowers it. All this is at 0 K, for perfectly ordered crystals, without zero-point energy, spin–orbit coupling, a Hubbard U or long-range dispersion forces. Here r²SCAN relaxes each crystal first and searches its magnetic orders. HSEsol then relaxes it again on a coarser k-mesh, and its energy is corrected to the usual mesh by the change that r²SCAN shows between the two. In HSE06, where we tested it, that leaves an error of about 2 meV per atom in an insulator, and up to 20 in a metal. Where both functionals give a crystal no moments and a gap of over 0.15 eV, and r²SCAN shows that the coarser mesh displaces its structure, that is corrected in the same way.", "caveats": ["In a magnetic alloy or element, HSEsol has several states of the d orbitals, and one of lower symmetry may lie below this one. In our tests in HSE06 one did in four of eight such metals, by 0.04 to 0.21 eV per atom. Opposed spins can themselves lower the symmetry and reach such a state, so the difference between the two orders may be off by as much.", "HSEsol keeps HSE06's screening length, which HSE06's authors chose partly by its agreement with 13 solids' measured band gaps."]}, "notes": ["In a magnetic alloy or element, HSEsol has several states of the d orbitals, and one of lower symmetry may lie below this one. In our tests in HSE06 one did in four of eight such metals, by 0.04 to 0.21 eV per atom. Opposed spins can themselves lower the symmetry and reach such a state, so the difference between the two orders may be off by as much.", "HSEsol began from r²SCAN's result, and ran on a coarser k-mesh. Its energy is corrected to the usual mesh by the change that r²SCAN shows between the two, which in a metal leaves it uncertain by 5 to 20 meV per atom."], "values": {"volume_Å3_per_atom": 13.7, "density_g_per_cm3": 11.83, "formation_energy_eV_per_atom": -0.009, "band_gap_eV": 0.0, "magnetic_order": "ferromagnetic", "net_spin_moment_μB_per_formula_unit": 4.84, "largest_atomic_spin_moment_μB": 2.96}, "structure": {"cell": {"a": 4.892, "c": 7.929}, "sites": [["Ta", "4f", "1/3", "2/3", 0.0566], ["Fe", "2a", 0, 0, 0], ["Fe", "6h", 0.8313, 0.6626, 0.25]], "relaxed_in": "HSEsol", "starting_structure": "a calculated one from the Materials Project", "before_relaxation": {"space_group": "P6_3/mmc", "cell": {"a": 4.865, "c": 7.906}, "sites": [["Ta", "4f", "1/3", "2/3", 0.0577], ["Fe", "2a", 0, 0, 0], ["Fe", "6h", 0.8307, 0.6614, 0.25]]}}, "notes_on_the_results": {"notes": ["Relaxed TaFe₂: space group P6_3/mmc, 12 atoms in the primitive cell, 13.70 Å³ per atom, 11.83 g/cm³", "Neighbours: Ta has 12 Fe (3 at 2.80, 3 at 2.86 and 6 at 2.89 Å) and 4 Ta (3 at 2.96 and 1 at 3.07 Å). Fe1 has 6 Fe at 2.44 Å and 6 Ta at 2.86 Å [icosahedron]. Fe2 has 6 Fe (2 at 2.42, 2 at 2.44 and 2 at 2.48 Å) and 6 Ta (2 at 2.80 and 4 at 2.89 Å) [icosahedron].", "Formation energy: −0.009 eV per atom, from bcc Ta (space group Im-3m) and ferromagnetic bcc Fe (space group Im-3m).", "Magnetism: ferromagnetic, with a net moment of 4.84 μB per formula unit (μ₀M = 1.373 T). The moments within atomic spheres, whose radii are about 0.4 of each atom's shortest bond and so grow with it, are Ta −0.48, Fe1 2.92, Fe2 2.96 μB. The opposed moments on Ta are too small to count in the order's name, and over 0.5 μB they would make it ferrimagnetic. r²SCAN searched the magnetic orders from ten collinear starts, and its best with opposed spins was then relaxed in HSEsol too. In HSEsol that lies 68 meV per Fe above parallel spins, give or take 30 on these k-meshes. In r²SCAN itself, the best order with opposed spins lies 43 meV per Fe above parallel spins.", "r²SCAN had relaxed the crystal to 13.50 Å³ per atom.", "Band gap (HSEsol): none, so it is a metal."]}, "run_times": {"this_calculation": ["r²SCAN single point, 13 runs: from 6 s (12 atoms, 245 k-points, light settings) to 2.5 min (24 atoms, 160 k-points, spin-polarised, light settings) on 4 vCPUs, summing to 7.6 min.", "r²SCAN single point (24 atoms, 300 k-points, spin-polarised): 4 s on one H100 GPU.", "r²SCAN single point, 3 runs (spin-polarised): from 13 s (24 atoms, 72 k-points) to 40 s (12 atoms, 700 k-points) on 16 vCPUs (AMD EPYC), summing to 77 s.", "r²SCAN relaxation (12 atoms, 320 k-points, spin-polarised, 6 steps): 36 s on 4 vCPUs (Intel Xeon 6975P-C).", "r²SCAN relaxation, 2 runs (24 atoms, 128 k-points, spin-polarised): 4 s (6 steps) and 5 s (7 steps) on one H100 GPU.", "r²SCAN single point (12 atoms, 245 k-points, spin-polarised, light settings): 1.8 min on 4 vCPUs (Intel Xeon 6975P-C).", "HSEsol single point, 4 runs (spin-polarised): from 2.5 min (12 atoms, 144 k-points) to 25 min (24 atoms, 72 k-points) on 32 vCPUs, summing to 45 min.", "HSEsol relaxation, 2 runs (spin-polarised): 5.2 min (12 atoms, 144 k-points, 5 steps) and 44 min (24 atoms, 72 k-points, 6 steps) on 32 vCPUs (AMD EPYC).", "Together these used 51 vCPU-hours and 14 s of an H100."]}}